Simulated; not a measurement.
{"material": "RuSi", "structure_type": "CsCl type", "space_group": "Pm-3m (221)", "method": "Plane-wave PAW DFT, on a perfect, fully ordered crystal. r²SCAN, PBEsol and RPBE each relaxed it at 0 K within its space group, and searched its primitive cell for a lower electronic or magnetic state. Each keeps its own lattice. The main method is r²SCAN, whose lattice and moments any further method takes, with no such search. Spin–orbit coupling is left out unless it's named. Each film or square line is a flawless single crystal at 295 K, with the bulk's bands, and with walls that are assumed to scatter every electron diffusely. Grain boundaries, liners, surface states and confinement are left out, so the narrowest widths only show that model's limit. It's solved in the relaxation-time approximation, in which each state takes the transport time of the nearest patch of the Fermi surface in the bulk's full Boltzmann solution for scattering by phonons. A mean is over 192 evenly spread orientations, as for long grains in series.", "lab_check": "This model passed its lab check on elemental metals' films. With diffuse faces the main method differed from 16 measured rises in resistivity of thin single-crystal films, of 6 elemental metals and nearly all from one laboratory, by 39% on average (12 too low), where our limit for passing is 50%, and gave about half of the one magnet's. It differed from 12 less certain values by a factor of 1.5 on average. An earlier study of this model missed a stricter limit on more films. Lines are unchecked. No compound has a firm check.", "conventional_cell_by_method": {"r²SCAN": {"a_A": 2.9137}, "PBEsol": {"a_A": 2.9101}, "RPBE": {"a_A": 2.9496}}, "primitive_cell_in_r²SCAN": {"vectors_A": [[2.9137, 0.0, 0.0], [0.0, 2.9137, 0.0], [0.0, 0.0, 2.9137]], "fractional_sites": [["Si", 0.5, 0.5, 0.5], ["Ru", 0.0, 0.0, 0.0]]}, "largest_difference_from_a_fuller_solution_on_the_Cartesian_axes_at_5_to_20_nm_percent": {"r²SCAN": 0.5, "PBEsol": 0.8, "RPBE": 0.5, "r²SCAN with spin–orbit coupling": 0.3}, "widths_nm": [2, 3, 4, 5, 7, 10, 15, 20, 30, 50], "mean_resistivity_uohm_cm": {"r²SCAN": {"bulk": 4.27, "film": [34.5, 26.0, 21.4, 18.5, 15.0, 12.2, 9.81, 8.55, 7.2, 6.04], "line": [87.0, 60.0, 46.4, 38.2, 28.8, 21.6, 16.0, 13.1, 10.1, 7.77]}, "PBEsol": {"bulk": 4.14, "film": [32.9, 24.8, 20.4, 17.6, 14.3, 11.6, 9.4, 8.19, 6.91, 5.81], "line": [82.5, 57.0, 44.1, 36.3, 27.4, 20.6, 15.2, 12.5, 9.7, 7.44]}, "RPBE": {"bulk": 4.77, "film": [34.6, 26.1, 21.6, 18.7, 15.3, 12.5, 10.2, 8.92, 7.59, 6.46], "line": [84.5, 58.5, 45.4, 37.5, 28.4, 21.5, 16.0, 13.2, 10.4, 8.1]}, "r²SCAN with spin–orbit coupling": {"bulk": 4.55, "film": [35.9, 27.0, 22.3, 19.3, 15.6, 12.7, 10.3, 8.97, 7.58, 6.38], "line": [89.9, 62.1, 48.1, 39.6, 29.9, 22.5, 16.6, 13.6, 10.6, 8.16]}}, "least_and_most_of_the_orientations_tried_in_r²SCAN_uohm_cm": {"film": {"5 nm": [16.4, 19.9], "10 nm": [11.1, 13.0], "20 nm": [7.95, 9.02]}, "line": {"5 nm": [35.4, 41.1], "10 nm": [20.1, 22.9], "20 nm": [12.2, 13.6]}}, "by_top_face_in_r²SCAN_uohm_cm": {"(001), with the current along [100]": {"film": {"5 nm": 18.4, "10 nm": 12.0, "20 nm": 8.28}, "line": {"5 nm": 35.8, "10 nm": 20.2, "20 nm": 12.3}}, "(001), with the current at right angles to [100]": {"film": {"5 nm": 18.4, "10 nm": 12.0, "20 nm": 8.28}, "line": {"5 nm": 35.8, "10 nm": 20.3, "20 nm": 12.3}}, "(110), with the current along [001]": {"film": {"5 nm": 16.4, "10 nm": 11.1, "20 nm": 7.95}, "line": {"5 nm": 35.6, "10 nm": 20.1, "20 nm": 12.2}}, "(110), with the current at right angles to [001]": {"film": {"5 nm": 19.6, "10 nm": 12.9, "20 nm": 9.0}, "line": {"5 nm": 41.1, "10 nm": 22.9, "20 nm": 13.6}}, "(111), with the current along [10-1]": {"film": {"5 nm": 19.3, "10 nm": 12.7, "20 nm": 8.88}, "line": {"5 nm": 41.1, "10 nm": 22.8, "20 nm": 13.6}}, "(111), with the current at right angles to [10-1]": {"film": {"5 nm": 19.3, "10 nm": 12.7, "20 nm": 8.88}, "line": {"5 nm": 36.7, "10 nm": 21.0, "20 nm": 12.9}}}, "mean_resistivity_of_a_10_nm_line": {"range_across_methods_as_percent_of_their_mean": 8.7, "over_copper's_in_the_same_functional": {"r²SCAN": 2.66, "PBEsol": 2.56, "RPBE": 2.48, "r²SCAN with spin–orbit coupling": 2.77}}, "mean_resistivity_of_a_5_nm_line": {"range_across_methods_as_percent_of_their_mean": 8.6, "over_copper's_in_the_same_functional": {"r²SCAN": 2.64, "PBEsol": 2.53, "RPBE": 2.43, "r²SCAN with spin–orbit coupling": 2.73}}, "run_times": ["r²SCAN relaxation of the crystal, with a search for lower electronic states, in the DFT code (2 atoms): 16 s on 16 vCPUs (AMD EPYC).", "PBEsol relaxation of the crystal, with a search for lower electronic states, in the DFT code (2 atoms): 14 s on 32 vCPUs (Intel Xeon).", "RPBE relaxation of the crystal, with a search for lower electronic states, in the DFT code (2 atoms): 17 s on 32 vCPUs (AMD EPYC).", "r²SCAN phonons and phonon-limited resistivity, in the DFT code (2 atoms): 140 s on 32 vCPUs (AMD EPYC).", "PBEsol phonons and phonon-limited resistivity, in the DFT code (2 atoms): 145 s on 32 vCPUs (AMD EPYC).", "RPBE phonons and phonon-limited resistivity, in the DFT code (2 atoms): 118 s on 32 vCPUs (AMD EPYC).", "r²SCAN with spin–orbit coupling phonons and phonon-limited resistivity, in the DFT code (2 atoms): 354 s on 32 vCPUs (AMD EPYC)."]}